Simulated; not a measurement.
{"formula": "Cs2PbCu2Br6", "space_group": "C2/m", "property": "effective masses", "method": {"name": "r²SCAN+rVV10 without spin–orbit coupling or phonons, as the bare bands' conductivity masses, averaged over each edge's carriers at 300 K", "program": "The DFT code and BoltzTraP2 26.3.1"}, "notes": ["A carrier's mass is the harmonic mean over directions.", "The distance to the next band is the least at one k-point, among the states within 0.1 eV of the edge.", "Spin–orbit coupling on its heavy atoms can change the masses markedly.", "Coordinates of k are in the reciprocal axes of the conventional cell.", "The remaining notes are on the crystal's structure and ground state.", "r²SCAN binds monovalent Cu in halides too weakly against divalent Cu and the metal, by 0.3 to 0.5 eV for each Cu atom in our tests against measurement. So it makes the real CuCl, CuBr and CuI unstable, and halides with less Cu too stable.", "r²SCAN+rVV10 puts Cu's and Ag's filled d levels too high, so such a compound's gap is typically 1 to 2 eV too narrow, and can close.", "With spin–orbit coupling a gap in r²SCAN+rVV10 is usually too narrow, so it needn't be nearer the real one than the gap without."], "caution": "Some of these results are doubtful; see the notes after them.", "values": {"electron_mass_mₑ": 0.33, "electron_masses_by_direction_mₑ": {"along b": 0.29, "at 7° from c": 0.31, "at 7° from the normal to the bc plane": 0.39}, "electron_density_of_states_mass_mₑ": 0.32, "effective_density_of_conduction_states_at_300_K_per_cm3": 4.6e+18, "conduction_bottom_at": "zone-boundary point k = (0, 0, 0.5)", "distance_to_the_next_conduction_band_eV": 1.47, "hole_mass_mₑ": 3.6, "hole_masses_by_direction_mₑ": {"at 3° from [10−1]": 2.4, "along b": 3.5, "at 24° from the normal to the ab plane": 7.1}, "hole_density_of_states_mass_mₑ": 6.0, "effective_density_of_valence_states_at_300_K_per_cm3": 3.6e+20, "valence_top_at": "near k = (0.02, 0.41, −0.49)", "distance_to_the_next_valence_band_eV": 0.01}, "structure": {"cell": {"a": 13.747, "b": 7.92, "c": 8.103, "beta": 121.36}, "sites": [["Cs", "4i", 0.2374, 0, 0.7279], ["Pb", "2a", 0, 0, 0], ["Cu", "4i", 0.4509, 0, 0.314], ["Br", "4i", 0.2535, 0, 0.1961], ["Br", "8j", 0.0405, 0.2501, 0.3055]], "relaxed_in": "r²SCAN+rVV10", "starting_structure": "a calculated one from the Alexandria database"}, "ground_state": {"method": "r²SCAN+rVV10", "program": "dft", "energy_above_hull_meV_per_atom": 40, "magnetic_order": "none"}, "notes_on_the_results": {"notes": ["The remaining notes are on the crystal's structure and ground state.", "The crystal's relaxation moved far from the starting structure."], "on_the_method": {"known_error": "We have no test on bands as narrow as its holes', whose masses depend strongly on the functional, and whose real carriers often hop as small polarons."}}, "run_times": {"this_property": ["r²SCAN+rVV10 single point with band energies, 6 runs (11 atoms, 3×3×3 k-mesh): from 8 s (bands at 40 k-points) to 27 s (bands at 320 k-points) on 16 vCPUs (Intel Xeon), summing to 2.0 min.", "r²SCAN+rVV10 single point with band energies (11 atoms, 3×3×3 k-mesh, bands at 1 k-point): 26 s on 4 vCPUs (Intel Xeon).", "BoltzTraP2, band interpolation and Boltzmann transport (11 atoms, 6 bands, 604 irreducible k-points): 16 s on 4 vCPUs (AMD EPYC).", "Together these used 35 vCPU-minutes."]}}